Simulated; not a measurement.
{"formula": "Sc3CoAs2", "space_group": "Pnma", "property": "Bader charges", "method": {"name": "r²SCAN, with Bader's analysis of the density", "program": "our DFT code", "known_error": "In our tests on over 100 crystals, our DFT code's and VASP's mean charges of an element differed by 0.01 e in the median, and by about 0.3 e at most, in perchlorates, where our DFT code's match a calculation with all the electrons."}, "notes": ["Sites are numbered by element in the order of the structure's list, and are given only where an element's atoms differ by 0.05 e or more.", "A Bader charge is not an oxidation state: in a salt it's usually smaller, and in an alloy it also counts how the atoms share the space.", "Our own script averages the atoms' charges, and gives any maximum of the density on a bond between two like atoms of a non-metal or metalloid to those atoms.", "Electrons between the atoms, as in an electride, count as an atom's unless the density has a maximum there.", "The remaining notes are on the crystal's structure and ground state.", "r²SCAN puts the magnetic metals Cr, Fe and Co too low in energy beside many of their compounds, so one that has been made can seem unstable, most of all where that element is among its competing phases."], "values": {"mean_charges_e": {"Sc": 1.5, "Co": -1.09, "As": -1.7}, "charges_of_unlike_sites_e": {"Sc1": 1.53, "Sc2": 1.47, "Sc3": 1.5, "As1": -1.81, "As2": -1.59}, "mean_basin_volumes_Å3": {"Sc": 11.9, "Co": 18.2, "As": 27.2}}, "structure": {"cell": {"a": 10.441, "b": 3.898, "c": 10.647}, "sites": [["Sc", "4c", 0.0576, 0.25, 0.126], ["Sc", "4c", 0.2213, 0.25, 0.8014], ["Sc", "4c", 0.3829, 0.25, 0.0547], ["Co", "4c", 0.1328, 0.25, 0.3576], ["As", "4c", 0.3106, 0.25, 0.4966], ["As", "4c", 0.4862, 0.25, 0.8099]], "relaxed_in": "r²SCAN", "starting_structure": "a calculated one from the Alexandria database"}, "ground_state": {"method": "r²SCAN", "program": "our DFT code", "energy_above_hull_meV_per_atom": 69, "magnetic_order": "none"}, "run_times": {"this_property": ["Our DFT code, r²SCAN single point with Bader charges (24 atoms, 224 k-points): 59 s on 16 vCPUs (Intel Xeon)."]}}